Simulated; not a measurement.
{"formula": "LaFe9Si4", "space_group": "I4/mcm", "property": "vacancy", "of": {"defect": "La vacancy", "charge": 0}, "method": {"name": "r²SCAN supercell, relaxed in a fixed cell", "program": "dft", "known_error": "In 25 pure metals the vacancy's energy was 0.3 eV from the measured one on average and up to 1.1 eV off; no alloy or metallic compound was checked, and of magnetic compounds only two oxides, whose O vacancies were 0.3 and 0.9 eV too high."}, "notes": ["It is in a ferromagnetic supercell of 56 atoms that repeats every 8.2 Å.", "In the compound the chemical potential of La is at most its element's, and wherever it is lower, the vacancy costs less by as much.", "The remaining notes are on the crystal's structure and ground state.", "r²SCAN puts the magnetic metals Cr, Fe and Co too low in energy beside many of their compounds, so one that has been made can seem unstable, most of all where that element is among its competing phases.", "r²SCAN can give a metal moments that are too large, or that the real one lacks, and can choose the wrong order."], "values": {"formation_energy_with_its_atom_put_in_its_element_eV": 4.93, "the_same_with_no_atom_moved_eV": 5.04, "element_as": "double hcp La (space group P6_3/mmc)", "change_of_net_moment_muB": 1.1}, "structure": {"cell": {"a": 8.052, "c": 11.68}, "sites": [["La", "4a", 0, 0, 0.25], ["Fe", "4d", 0, 0.5, 0], ["Fe", "16k", 0.0635, 0.2029, 0], ["Fe", "16l", 0.1148, 0.6148, 0.3219], ["Si", "16l", 0.1786, 0.6786, 0.1201]], "relaxed_in": "r²SCAN", "starting_structure": "a calculated one from the Materials Project"}, "ground_state": {"method": "r²SCAN", "program": "dft", "energy_above_hull_meV_per_atom": 33, "magnetic_order": "ferromagnetic"}, "notes_on_the_results": {"notes": ["Relaxing moves the nearest atoms: 8 Si by 0.03 Å outwards; 16 Fe by 0.03 Å inwards on average.", "A learned potential (PET-OMat) gave DFT its first guess, and found no other low minimum by pushing the atoms around this vacancy."]}, "run_times": {"this_property": ["The learned potential PET-OMat, relaxations of a supercell with a vacancy (55 atoms, 1 defect position): 41 s on 16 vCPUs (AMD EPYC).", "r²SCAN relaxation in a fixed cell, 2 runs (32 k-points, spin-polarised): 90 s (55 atoms, 5 steps) and 91 s (56 atoms, 4 steps) on 16 vCPUs (AMD EPYC).", "r²SCAN single point, 4 runs (spin-polarised): from 17 s (28 atoms, 4×4×4 k-mesh) to 4.0 min (55 atoms, 192 k-points) on 16 vCPUs (AMD EPYC), summing to 6.4 min.", "Together these used 2.7 vCPU-hours.", "Its runs, timed or not, include those on the perfect crystal, but not any shared ones behind its element's energy."]}}